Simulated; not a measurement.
{"formula": "Ce2Sc2Si2C", "space_group": "I4/mmm", "property": "electric field gradients and quadrupole couplings", "method": {"name": "r²SCAN", "program": "dft", "known_error": "In our tests on 74 crystals, none a known magnet or with a U, 83 quadrupole couplings lay typically 10% from the measured ones, but small ones can be far off, and in four salts with nearly degenerate d orbitals Fe's Mössbauer splittings were mostly 1.6 to 3 times too large."}, "notes": ["The gradients are for atoms at rest. Vzz is the tensor's principal value of largest size. A coupling is the size of eQVzz/h, for the isotope's tabulated quadrupole moment Q (Stone, IAEA, INDC(NDS)-0833, 2021).", "Spin–orbit coupling is left out, which can move the gradients at and beside Ce. In our tests it moved some heavy elements' by next to nothing, and Bi's in Bi₂Se₃ by over half.", "The gradients are those of the magnetic state, whose order, uneven filling of the orbitals or slight distortion can give a site a gradient or an asymmetry that the structure's symmetry forbids. Where it makes a site's atoms differ, the largest is given. An NQR line leaves out the hyperfine field of that order, which would split it.", "The remaining notes are on the crystal's structure and ground state.", "r²SCAN leaves the 4f electron of trivalent Ce at the Fermi level, which can make an insulator a metal. A partly filled 4f shell has several states in r²SCAN, and a calculation can end in one that is up to 0.1 eV per atom above the lowest.", "r²SCAN can give a metal moments that are too large, or that the real one lacks, and can choose the wrong order."], "caution": "Some of these results are doubtful; see the notes after them.", "values": {"sites": {"Ce": {"Vzz_1e21_V_per_m2": null}, "Sc": {"Vzz_1e21_V_per_m2": -10.5, "asymmetry": 0.02, "Vzz_axis": "at right angles to c (towards a neighbouring C)", "isotope": "45Sc", "quadrupole_coupling_size_MHz": 56.0, "highest_NQR_line_MHz": 12.0}, "Si": {"Vzz_1e21_V_per_m2": -0.29, "asymmetry": 0.0}, "C": {"Vzz_1e21_V_per_m2": 0.6, "asymmetry": 0.0}}}, "structure": {"cell": {"a": 4.45, "c": 15.66}, "sites": [["Ce", "4e", 0, 0, 0.1654], ["Sc", "4c", 0, 0.5, 0], ["Si", "4e", 0, 0, 0.3741], ["C", "2a", 0, 0, 0]], "relaxed_in": "r²SCAN", "starting_structure": "a guess, made by putting other elements into another crystal's structure, and relaxing or resizing it with learned potentials"}, "ground_state": {"method": "r²SCAN", "program": "dft", "energy_above_hull_meV_per_atom": 0, "magnetic_order": "ferromagnetic", "kind_of_order_is_decided_in_this_method": false}, "notes_on_the_results": {"notes": ["In 10²¹ V/m², Vzz comes out as −10.0 (asymmetry 0.00) at Ce. That isn't given as a value, since the f shell may be partly filled, and this calculation can't be relied on for which of its orbitals are filled.", "Among the atoms of Sc, Vzz lies along 2 different directions.", "At Si and C, a coarser mesh of k-points may change the gradient by up to a quarter, or by 0.04 × 10²¹ V/m² where it is small.", "The remaining notes are on the crystal's structure and ground state.", "The magnetic order is undecided, since the lowest states are too close to rank with confidence."]}, "run_times": {"this_property": ["r²SCAN single point with electric field gradients, 2 runs (7 atoms, spin-polarised): 37 s (1,200 k-points) and 64 s (2,700 k-points) on 16 vCPUs (Intel Xeon)."]}}